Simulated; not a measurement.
{"formula": "K4GaBr7", "space_group": "C2", "property": "electric field gradients and quadrupole couplings", "method": {"name": "r²SCAN+rVV10", "program": "dft", "known_error": "In our tests on 74 crystals, 83 quadrupole couplings of various elements lay typically 10% from the measured ones, and within 25% four times in five, though small ones can be far off."}, "notes": ["The gradients are for atoms at rest. Vzz is the tensor's principal value of largest size. A coupling is the size of eQVzz/h, for the isotope's tabulated quadrupole moment Q (Stone, IAEA, INDC(NDS)-0833, 2021). A site's number counts its element's sites in the structure's order.", "The remaining notes are on the crystal's structure and ground state.", "The gap of a halide in r²SCAN+rVV10 is typically 25 to 35% too narrow, by our tests."], "values": {"sites": {"K1": {"Vzz_1e21_V_per_m2": 0.6, "asymmetry": 0.8, "isotope": "39K", "quadrupole_coupling_size_MHz": 0.877, "highest_NQR_line_MHz": 0.483}, "K2": {"Vzz_1e21_V_per_m2": 1.26, "asymmetry": 0.26, "isotope": "39K", "quadrupole_coupling_size_MHz": 1.84, "highest_NQR_line_MHz": 0.929}, "Ga": {"Vzz_1e21_V_per_m2": 10.9, "asymmetry": 0.04, "isotope": "69Ga", "quadrupole_coupling_size_MHz": 45.1, "highest_NQR_line_MHz": 22.6}, "Br1": {"Vzz_1e21_V_per_m2": 41.7, "asymmetry": 0.09, "Vzz_axis": "along b (towards a neighbouring Ga)", "isotope": "79Br", "quadrupole_coupling_size_MHz": 311, "highest_NQR_line_MHz": 156}, "Br2": {"Vzz_1e21_V_per_m2": 16.3, "asymmetry": 0.12, "Vzz_axis": "towards a neighbouring Ga", "isotope": "79Br", "quadrupole_coupling_size_MHz": 122, "highest_NQR_line_MHz": 61.1}, "Br3": {"Vzz_1e21_V_per_m2": 3.47, "asymmetry": 0.5, "Vzz_axis": "towards a neighbouring K", "isotope": "79Br", "quadrupole_coupling_size_MHz": 25.9, "highest_NQR_line_MHz": 13.5}, "Br4": {"Vzz_1e21_V_per_m2": 42.6, "asymmetry": 0.1, "Vzz_axis": "towards a neighbouring Ga", "isotope": "79Br", "quadrupole_coupling_size_MHz": 318, "highest_NQR_line_MHz": 159}}}, "structure": {"cell": {"a": 14.254, "b": 6.56, "c": 9.858, "beta": 114.35}, "sites": [["K", "4c", 0.1094, 0, 0.7836], ["K", "4c", 0.1426, 0.4882, 0.4888], ["Ga", "2a", 0, 0.5, 0], ["Br", "2a", 0, 0.8535, 0], ["Br", "4c", 0.0855, 0.4977, 0.7892], ["Br", "4c", 0.1269, 0.9851, 0.4705], ["Br", "4c", 0.1463, 0.329, 0.1621]], "relaxed_in": "r²SCAN+rVV10", "starting_structure": "a guess, made by putting other elements into a known structure and scaling its cell"}, "ground_state": {"method": "r²SCAN+rVV10", "program": "dft", "energy_above_hull_meV_per_atom": 79, "magnetic_order": "none"}, "notes_on_the_results": {"notes": ["By Löwdin's projections, Br1's p orbital along the axis of Vzz holds 1.54 electrons, and the two across it 1.92 each on average; Br2's p orbital along the axis of Vzz holds 1.76 electrons, and the two across it 1.94 each on average; Br4's p orbital along the axis of Vzz holds 1.53 electrons, and the two across it 1.91 each on average. These counts move charge from anions to cations, so they compare only between sites with like neighbours, and to about 0.03 electron. In our tests such counts followed large changes of a gradient, but not always those of about 10%."]}, "run_times": {"this_property": ["r²SCAN+rVV10 single point with electric field gradients (12 atoms, 100 k-points): 22 s on 16 vCPUs (Intel Xeon).", "r²SCAN+rVV10 single point (12 atoms, 100 k-points): 22 s on 16 vCPUs (Intel Xeon).", "Together these used 12 vCPU-minutes."]}}